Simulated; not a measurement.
{"formula": "CoIr5", "space_group": "C2/m", "property": "magnetic moments under pressure", "method": {"name": "r²SCAN, from cells of slightly less and more volume with the shape and atoms relaxed, at 0 K", "program": "dft", "known_error": "In our tests of r²SCAN on three strongly magnetic metals, the net moment's fall with pressure was within 12% of the measured one in two of them, but three times too small in YFe₂, and in 29 crystals whose d ln m/d ln V was 1 or more, another meta-GGA found no magnetic order in half, and typically differed by a factor of two in the rest."}, "notes": ["The values leave out spin–orbit coupling.", "The remaining notes are on the crystal's structure and ground state.", "r²SCAN puts the magnetic metals Cr, Fe and Co too low in energy beside many of their compounds, so one that has been made can seem unstable, most of all where that element is among its competing phases.", "r²SCAN can give a metal moments that are too large, or that the real one lacks, and can choose the wrong order."], "structure": {"cell": {"a": 11.689, "b": 2.698, "c": 5.383, "beta": 103.24}, "sites": [["Co", "2a", 0, 0, 0], ["Ir", "2c", 0, 0, 0.5], ["Ir", "4i", 0.3343, 0, 0.6705], ["Ir", "4i", 0.3344, 0, 0.1648]], "relaxed_in": "r²SCAN", "starting_structure": "a calculated one from the Alexandria database"}, "values": {"log_moment_slope_with_log_volume": 1.28, "hydrostatic_bulk_modulus_GPa": 334}, "ground_state": {"method": "r²SCAN", "program": "dft", "energy_above_hull_meV_per_atom": 16, "magnetic_order": "antiferromagnetic"}, "notes_on_the_results": {"notes": ["With 2% less and more volume (steps of 0.02 in ln V), and the shape and atoms relaxed, in the same magnetic order, the pressure changes by +7.02 and −6.34 GPa, which is a bulk modulus of 334 GPa. Each 1% of volume changes a by 0.36%, b by 0.32% and c by 0.33%, and the angles too.", "The integral of the spin density's size, which is 0.44 μB per atom, changes by −2.73% when squeezed and by +2.40% when stretched, so d ln m/d ln V is 1.28."]}, "run_times": {"this_property": ["r²SCAN relaxation in a fixed cell, 7 runs (12 atoms, 540 k-points, spin-polarised): from 51 s to 65 s (both of those: 3 steps) on 16 vCPUs (AMD EPYC), summing to 6.4 min."]}}